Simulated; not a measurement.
{"material": "GaN with Sc on 25% of the cation sites, with the dopants confined to every second basal plane, stress-free", "series": ["GaN with 12 Sc on cation sites, in a cell of 48 formula units, stress-free: the dopants' arrangement changes", "GaN with n Sc on cation sites, in a cell of 48 formula units, with the dopants confined to every second basal plane, stress-free: the number n changes"], "method": "Plane-wave PAW DFT in our DFT code, with static nuclei, in a neutral periodic cell of 48 formula units, Ga36Sc12N48. Structures were searched with the learned potential PET-MAD, which also proposed the steps, and relaxed on r²SCAN+rVV10's forces at the k-point (¼, ¼, ¼). Values in r²SCAN, PBEsol and LDA are each relaxed again in that functional, on its own lattice, and HSE06's are single points on the r²SCAN+rVV10 structures. Energies, gaps and charges are taken on four k-points that include Γ, after a search for lower electronic states, which also tries spin in the main method, and in the others if the gap is narrow. A gap is between the last filled and the first empty level there, a defect's included. The smooth cutoff is centred at 570 eV, or 510 eV in HSE06. The cell's size and c/a are free, and it keeps its hexagonal or cubic shape. Coordinations are Hoppe's effective ones, with their weighted bond lengths. The layered structure is the wurtzite's own cell, relaxed with each column's mean buckling held at zero, so it needn't be a minimum. Rock salt and zinc blende have a quasi-random arrangement of their own. Two cells' levels are lined up by the mean electrostatic potential at their N atoms. There is no vibrational, surface or interface energy.", "known_errors": ["The checks against measurements give mean differences, for r²SCAN+rVV10 unless another method is named. Our marks were set beforehand. A value's is in brackets, and changes between compositions or stresses have to be within 50% of their size, with 80% going the right way.", "The lattice constant a, against AlScN and GaScN films: 0.8% off on 13 values (mark 1%); the changes are 31% off; 9 of 9 go the right way. This met our marks.", "The ratio c/a, against AlScN, AlBN, GaScN and ZnMgO films: 0.9% off on 20 values (mark 1.5%); the changes are 33% off; 12 of 12 go the right way. This met our marks.", "The HSE06 gap, against AlScN, AlBN, AlYN and ZnMgO films: 12% off on 13 values (mark 10%); the changes are 39% off; 7 of 8 go the right way. This missed our marks.", "The dopant's share past which rock salt is lower than wurtzite, against where it first appears in films: 33% off on 4 values (mark 25%). This missed our marks. It's 49% against 35 to 40% in AlScN, 37% against 58% in ZnMgO, and 19% against 30% in AlCrN.", "Other dopants weren't checked, nor the effects of vacancies or strain.", "VASP's r²SCAN+rVV10 differs by 1% on 7 energies (of 339 meV per formula unit on average).", "In undoped crystals, on 33 energies (of 350 meV per formula unit on average), the differences from the RPA are 3% for r²SCAN+rVV10, 5% for r²SCAN, 9% for PBEsol, 6% for LDA and 4% for HSE06.", "A doped cell's stress-free phases are searched twice, the second time harder. So a lower form may remain.", "Another quasi-random arrangement of the dopants changed 36 energies between phases by 5% on average, and 27 meV per formula unit at most."], "energy_over_the_wurtzite_phase_meV_per_formula_unit": {"layered hexagonal (held flat)": {"r²SCAN+rVV10": 283.9, "r²SCAN": 295.6, "PBEsol": 265.3, "LDA": 269.9, "HSE06": 291.1, "methods_agree_on_the_sign": "yes"}, "rock salt": {"r²SCAN+rVV10": 455.5, "r²SCAN": 512.4, "PBEsol": 433.3, "LDA": 429.3, "HSE06": 520.8, "methods_agree_on_the_sign": "yes"}, "zinc blende": {"r²SCAN+rVV10": 35.0, "r²SCAN": 35.2, "PBEsol": 33.2, "LDA": 32.8, "HSE06": 40.6, "methods_agree_on_the_sign": "yes"}}, "lowest_of_these": {"r²SCAN+rVV10": "wurtzite", "r²SCAN": "wurtzite", "PBEsol": "wurtzite", "LDA": "wurtzite", "HSE06": "wurtzite"}, "changes": {"from": "GaN with Sc on 25% of the cation sites, stress-free", "the wurtzite phase's own energy, in meV per formula unit": {"r²SCAN+rVV10": 16.9, "r²SCAN": 16.4, "PBEsol": 13.5, "LDA": 14.3, "HSE06": 16.0, "methods_agree_on_the_sign": "yes"}, "the layered hexagonal (held flat) phase's energy over the wurtzite phase's, in meV per formula unit": {"r²SCAN+rVV10": 15.7, "r²SCAN": 16.8, "PBEsol": 17.0, "LDA": 17.8, "HSE06": 15.0, "methods_agree_on_the_sign": "yes"}, "the rock salt phase's energy over the wurtzite phase's, in meV per formula unit": {"r²SCAN+rVV10": -16.9, "r²SCAN": -16.4, "PBEsol": -13.5, "LDA": -14.3, "HSE06": -16.0, "methods_agree_on_the_sign": "yes"}, "the zinc blende phase's energy over the wurtzite phase's, in meV per formula unit": {"r²SCAN+rVV10": -16.9, "r²SCAN": -16.4, "PBEsol": -13.6, "LDA": -14.3, "HSE06": -16.0, "methods_agree_on_the_sign": "yes"}, "the wurtzite phase's gap, in eV": {"r²SCAN+rVV10": -0.15, "r²SCAN": -0.15, "PBEsol": -0.14, "LDA": -0.13, "HSE06": -0.14, "methods_agree_on_the_sign": "yes"}, "the wurtzite phase's last filled and first empty levels, in eV": {"HSE06": [-0.08, -0.21]}}, "phases": {"wurtzite": {"search": "PET-MAD relaxed 51 starts, of which 51 kept this phase, and r²SCAN+rVV10 refined 2.", "r²SCAN+rVV10": {"a_A": 3.263, "c_A": 5.217, "c_over_a": 1.599, "mean_u": 0.3818, "least_and_most_buckling_of_a_column_A": [0.48, 0.67], "volume_per_cation_site_A3": 24.06, "by_element": {"Ga": {"coordination": 4.0, "bond_A": 1.96, "bader_charge_e": 1.65}, "Sc": {"coordination": 4.0, "bond_A": 2.058, "bader_charge_e": 1.89}, "N": {"coordination": 3.9, "bond_A": 1.98, "bader_charge_e": -1.71}}}, "r²SCAN": {"a_A": 3.27, "c_A": 5.231}, "PBEsol": {"a_A": 3.264, "c_A": 5.222}, "LDA": {"a_A": 3.234, "c_A": 5.176}, "gap_eV": {"r²SCAN+rVV10": 2.68, "r²SCAN": 2.68, "PBEsol": 2.24, "LDA": 2.46, "HSE06": 3.52}}, "layered hexagonal (held flat)": {"r²SCAN+rVV10": {"a_A": 3.425, "c_A": 4.537, "c_over_a": 1.325, "mean_u": 0.5, "least_and_most_buckling_of_a_column_A": [0.0, 0.0], "volume_per_cation_site_A3": 23.05, "by_element": {"Ga": {"coordination": 4.1, "bond_A": 2.008, "bader_charge_e": 1.68}, "Sc": {"coordination": 4.5, "bond_A": 2.091, "bader_charge_e": 1.9}, "N": {"coordination": 4.2, "bond_A": 2.027, "bader_charge_e": -1.74}}}, "r²SCAN": {"a_A": 3.43, "c_A": 4.558}, "PBEsol": {"a_A": 3.428, "c_A": 4.539}, "LDA": {"a_A": 3.398, "c_A": 4.494}, "gap_eV": {"r²SCAN+rVV10": 1.46, "r²SCAN": 1.44, "PBEsol": 1.01, "LDA": 1.22, "HSE06": 2.26}, "last_filled_and_first_empty_levels'_shifts_from_the_wurtzite_phase_eV": {"HSE06": [0.83, -0.44]}}, "rock salt": {"search": "PET-MAD relaxed 51 starts, of which 51 kept this phase, and r²SCAN+rVV10 refined 2.", "r²SCAN+rVV10": {"a_A": 4.289, "volume_per_cation_site_A3": 19.72, "by_element": {"Ga": {"coordination": 5.9, "bond_A": 2.124, "bader_charge_e": 1.72}, "Sc": {"coordination": 6.0, "bond_A": 2.192, "bader_charge_e": 1.92}, "N": {"coordination": 5.9, "bond_A": 2.139, "bader_charge_e": -1.77}}}, "r²SCAN": {"a_A": 4.298}, "PBEsol": {"a_A": 4.292}, "LDA": {"a_A": 4.253}, "gap_eV": {"r²SCAN+rVV10": 2.01, "r²SCAN": 1.98, "PBEsol": 1.47, "LDA": 1.54, "HSE06": 2.74}, "last_filled_and_first_empty_levels'_shifts_from_the_wurtzite_phase_eV": {"HSE06": [0.63, -0.15]}}, "zinc blende": {"search": "PET-MAD relaxed 51 starts, of which 51 kept this phase, and r²SCAN+rVV10 refined 2.", "r²SCAN+rVV10": {"a_A": 4.583, "volume_per_cation_site_A3": 24.07, "by_element": {"Ga": {"coordination": 4.0, "bond_A": 1.958, "bader_charge_e": 1.63}, "Sc": {"coordination": 4.0, "bond_A": 2.069, "bader_charge_e": 1.88}, "N": {"coordination": 3.9, "bond_A": 1.98, "bader_charge_e": -1.69}}}, "r²SCAN": {"a_A": 4.593}, "PBEsol": {"a_A": 4.586}, "LDA": {"a_A": 4.544}, "gap_eV": {"r²SCAN+rVV10": 2.8, "r²SCAN": 2.8, "PBEsol": 2.36, "LDA": 2.57, "HSE06": 3.62}, "last_filled_and_first_empty_levels'_shifts_from_the_wurtzite_phase_eV": {"HSE06": [-0.07, 0.03]}}}, "r²SCAN+rVV10_structure_of_the_wurtzite_phase": {"cell_A": [[9.789, 0.0, 0.0], [0.0, 11.304, 0.0], [0.0, 0.0, 10.435]], "fractional_positions": {"Ga": "0.9978 0.0055 0.9994; 0.1623 0.2476 0.9994; 0.9986 0.1666 0.2500; 0.1613 0.4140 0.2542; 0.9949 0.0037 0.5007; 0.1597 0.2503 0.4999; 0.9990 0.1671 0.7506; 0.1648 0.4132 0.7481; 0.9965 0.6637 0.2568; 0.1625 0.9201 0.2528; 0.9928 0.4954 0.5013; 0.9992 0.6648 0.7465; 0.1638 0.9202 0.7505; 0.3334 0.1727 0.2535; 0.5055 0.4149 0.2539; 0.5057 0.2518 0.5012; 0.3309 0.1698 0.7483; 0.5026 0.4183 0.7482; 0.3334 0.6666 0.2542; 0.5038 0.9190 0.2551; 0.3322 0.6661 0.7509; 0.5007 0.9182 0.7496; 0.8344 0.2494 0.9996; 0.6681 0.1667 0.2555; 0.8327 0.4147 0.2528; 0.6720 0.0022 0.5018; 0.8344 0.2492 0.4999; 0.6701 0.1678 0.7462; 0.8305 0.4135 0.7488; 0.6693 0.4966 0.9992; 0.6707 0.6639 0.2534; 0.8342 0.9166 0.2559; 0.6739 0.4964 0.5001; 0.8331 0.7480 0.5012; 0.6688 0.6628 0.7496; 0.8363 0.9178 0.7466", "Sc": "0.9957 0.4930 0.9968; 0.1622 0.7534 0.9988; 0.1604 0.7520 0.4962; 0.3302 0.0052 0.9995; 0.5042 0.2529 0.9952; 0.3329 0.0089 0.4940; 0.3318 0.4962 0.0000; 0.5028 0.7475 0.9972; 0.3329 0.4929 0.4934; 0.5072 0.7501 0.4982; 0.6739 0.0032 0.9980; 0.8359 0.7494 0.9971", "N": "0.9975 0.0013 0.1888; 0.1648 0.2493 0.1889; 0.9968 0.1662 0.4379; 0.1513 0.4112 0.4399; 0.9995 0.0027 0.6879; 0.1638 0.2484 0.6872; 0.9979 0.1685 0.9393; 0.1643 0.4055 0.9335; 0.9982 0.4992 0.1971; 0.1644 0.7503 0.2035; 0.9894 0.6583 0.4431; 0.1553 0.9259 0.4377; 0.9978 0.4975 0.6908; 0.1661 0.7518 0.6980; 0.0002 0.6615 0.9313; 0.1565 0.9255 0.9364; 0.3337 0.0025 0.2042; 0.5027 0.2495 0.1962; 0.3330 0.1852 0.4398; 0.5154 0.4126 0.4396; 0.3330 0.0016 0.6966; 0.5010 0.2505 0.6909; 0.3259 0.1752 0.9341; 0.5079 0.4228 0.9336; 0.3332 0.4970 0.2051; 0.5022 0.7501 0.2019; 0.3337 0.6664 0.4400; 0.5103 0.9242 0.4411; 0.3322 0.4988 0.6958; 0.5013 0.7493 0.7003; 0.3304 0.6662 0.9377; 0.5020 0.9196 0.9361; 0.6697 0.0010 0.1990; 0.8330 0.2496 0.1895; 0.6697 0.1665 0.4433; 0.8329 0.4113 0.4398; 0.6683 0.0005 0.6907; 0.8353 0.2495 0.6870; 0.6769 0.1712 0.9311; 0.8236 0.4085 0.9347; 0.6686 0.4990 0.1887; 0.8344 0.7508 0.1983; 0.6780 0.6582 0.4393; 0.8341 0.9154 0.4439; 0.6685 0.4988 0.6871; 0.8330 0.7502 0.6903; 0.6711 0.6558 0.9348; 0.8440 0.9202 0.9317"}}, "run_times": ["one phase's search with PET-MAD, and its r²SCAN+rVV10 relaxations in our DFT code, 4 runs (96 atoms): 125 to 188 s each on 8 vCPUs (AMD EPYC).", "one phase's search with PET-MAD, and its r²SCAN+rVV10 relaxations in our DFT code, 2 runs (96 atoms): 108 to 143 s each on 4 vCPUs (AMD EPYC).", "one route's r²SCAN+rVV10 relaxations and elastic bands in our DFT code, with starts and steps from PET-MAD (96 atoms): 508 s on 8 vCPUs (AMD EPYC).", "r²SCAN+rVV10 single points in our DFT code, with a search for lower electronic states and Bader charges (96 atoms): 1,318 s on 8 vCPUs (Intel Xeon).", "the phases, bands and saddle relaxed again in r²SCAN, in our DFT code, with steps from PET-MAD (96 atoms): 1,420 s on 8 vCPUs (Intel Xeon).", "r²SCAN single points in our DFT code, with a search for lower electronic states (96 atoms): 907 s on 8 vCPUs (Intel Xeon).", "the phases, bands and saddle relaxed again in PBEsol, in our DFT code, with steps from PET-MAD (96 atoms): 463 s on 8 vCPUs (Intel Xeon).", "PBEsol single points in our DFT code, with a search for lower electronic states (96 atoms): 134 s on 8 vCPUs (AMD EPYC).", "the phases, bands and saddle relaxed again in LDA, in our DFT code, with steps from PET-MAD (96 atoms): 955 s on 8 vCPUs (Intel Xeon).", "LDA single points in our DFT code, with a search for lower electronic states (96 atoms): 137 s on 8 vCPUs (Intel Xeon).", "HSE06 single points in our DFT code, with a search for lower electronic states (96 atoms): 1,496 s on 16 vCPUs (AMD EPYC)."]}